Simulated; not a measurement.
{"formula": "FeSe3O9", "space_group": "Cc", "property": "Bader charges", "method": {"name": "r²SCAN+U (U = 2.5 eV on Fe), with Bader's analysis of the density", "program": "our DFT code", "known_error": "In our tests on over 100 crystals, our DFT code's and VASP's mean charges of an element differed by 0.01 e in the median, and by about 0.3 e at most, in perchlorates, where our DFT code's match a calculation with all the electrons."}, "notes": ["Sites are numbered by element in the order of the structure's list, and are given only where an element's atoms differ by 0.05 e or more.", "A Bader charge is not an oxidation state: in a salt it's usually smaller, and in an alloy it also counts how the atoms share the space.", "Our own script averages the atoms' charges, and gives any maximum of the density on a bond between two like atoms of a non-metal or metalloid to those atoms.", "The remaining notes are on the crystal's structure and ground state.", "In our tests on oxides, the gap in r²SCAN with a U missed measured ones by 0.5 eV on average, and was about as often too wide as too narrow.", "r²SCAN+U can choose the wrong magnetic order, or give one to a crystal that really has none."], "caution": "The crystal's structure or ground state is in some doubt; see the notes after the results.", "values": {"mean_charges_e": {"Fe": 1.61, "Se": 2.64, "O": -1.06}, "charges_of_unlike_sites_e": {"Se1": 2.9, "Se2": 2.93, "Se3": 2.07, "O1": -1.09, "O2": -1.08, "O3": -1.02, "O4": -1.07, "O5": -1.0, "O6": -1.01, "O7": -1.07, "O8": -1.1, "O9": -1.08}, "mean_basin_volumes_Å3": {"Fe": 9.5, "Se": 11.4, "O": 16.5}}, "structure": {"cell": {"a": 14.088, "b": 6.277, "c": 10.263, "beta": 120.01}, "sites": [["Fe", "4a", 0, 0.2399, 0], ["Se", "4a", 0.107, 0.1056, 0.773], ["Se", "4a", 0.2435, 0.4863, 0.739], ["Se", "4a", 0.3907, 0.0489, 0.711], ["O", "4a", 0.0058, 0.1509, 0.8046], ["O", "4a", 0.0612, 0.0545, 0.5959], ["O", "4a", 0.1545, 0.3798, 0.7957], ["O", "4a", 0.1712, 0.3387, 0.1114], ["O", "4a", 0.2086, 0.0331, 0.3912], ["O", "4a", 0.273, 0.287, 0.6586], ["O", "4a", 0.3431, 0.4205, 0.3931], ["O", "4a", 0.4446, 0.0298, 0.8948], ["O", "4a", 0.4781, 0.1855, 0.684]], "relaxed_in": "r²SCAN+U (U = 2.5 eV on Fe)", "starting_structure": "a calculated one from the Alexandria database"}, "ground_state": {"method": "r²SCAN+U", "program": "our DFT code", "energy_above_hull_meV_per_atom": 125, "magnetic_order": "antiferromagnetic"}, "notes_on_the_results": {"notes": ["The basins leave out 2% of the cell, where the density is under 0.001 electrons per bohr³.", "The remaining notes are on the crystal's structure and ground state.", "Another structure of this formula, one from the Materials Project in space group P2_1/c, lies 69 meV per atom below the crystal."]}, "run_times": {"this_property": ["Our DFT code, r²SCAN+U single point with Bader charges (26 atoms, 100 k-points, spin-polarised): 1.8 min on 16 vCPUs (AMD EPYC)."]}}